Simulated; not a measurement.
{"formula": "C4H4CaO6", "space_group": "C2/c", "property": "point defect", "of": {"defect": "H vacancy", "site": ["H", "8f", 0.2298, 0.2237, 0.8866]}, "method": {"name": "r²SCAN+rVV10 supercell at one k-point, searched from several starting structures in PBEsol, corrected for its size, and set against HSE06's band edges", "program": "VASP 6.6.1, with our DFT code for the band edges and the permittivity, and pydefect 0.10.1 for the correction"}, "notes": ["The remaining notes are on the crystal's structure and ground state.", "The gap in r²SCAN+rVV10 is typically 20 to 30% too narrow, by our tests."], "caution": "Some of these results are doubtful; see the notes after them.", "structure": {"cell": {"a": 17.462, "b": 7.839, "c": 9.404, "beta": 121.6}, "sites": [["Ca", "8f", 0.1249, 0.2308, 0.2989], ["H", "8f", 0.0745, 0.4044, 0.8511], ["H", "8f", 0.1313, 0.1044, 0.9347], ["H", "8f", 0.1549, 0.4186, 0.6509], ["H", "8f", 0.2298, 0.2237, 0.8866], ["C", "8f", 0.0262, 0.305, 0.5317], ["C", "8f", 0.1146, 0.351, 0.6906], ["C", "8f", 0.1656, 0.1863, 0.7763], ["C", "8f", 0.1886, 0.088, 0.6638], ["O", "8f", 0.0329, 0.2305, 0.419], ["O", "8f", 0.0482, 0.3393, 0.9859], ["O", "8f", 0.1048, 0.4605, 0.7988], ["O", "8f", 0.1152, 0.0805, 0.8193], ["O", "8f", 0.1695, 0.0676, 0.1419], ["O", "8f", 0.2261, 0.1683, 0.5999]], "relaxed_in": "r²SCAN+rVV10", "starting_structure": "a measured one from the Crystallography Open Database"}, "values": {"host_band_gap_eV": 6.31, "stable_charges": [1, 0, -1], "transition_levels": [{"charges": "+1/0", "above_valence_band_eV": 2.44, "below_conduction_band_eV": 3.87}, {"charges": "0/-1", "above_valence_band_eV": 3.7, "below_conduction_band_eV": 2.6}], "formation_energy_with_fermi_level_at_valence_band_top_eV": {"+1": -1.33, "0": 1.11, "-1": 4.81}, "formation_energy_with_fermi_level_in_mid_gap_eV": 1.11, "growth_for_these_energies": {"chemical_potentials_from_elements_at_0_K_eV": {"H": -0.57}, "in_equilibrium_with": ["the phases into which the crystal would decompose, in its place", "elemental C", "solid CO₂ from the Materials Project", "solid CaCO₃ from the Materials Project", "solid CaCO₃·6H₂O from the Materials Project"]}, "unpaired_electrons": {"+1": 0, "0": 1, "-1": 0}, "capture_of_a_carrier": {"charge_before": -1, "captures": "hole", "zero_phonon_line_eV": 3.7, "relaxation_energy_eV": 1.03, "mean_phonon_energy_meV": 147, "huang_rhys_factor": 7.0, "classical_barrier_to_nonradiative_capture_eV": 1.73, "emission_peak_if_radiative_eV": 2.67, "emission_width_at_300_K_eV": 0.92}}, "ground_state": {"method": "r²SCAN+rVV10", "program": "our DFT code", "energy_above_hull_meV_per_atom": 133, "magnetic_order": "none"}, "notes_on_the_results": {"notes": ["Charges from +3 to −1 were calculated, in a supercell of 120 atoms whose images lie 9.6 Å apart. There, at one mean-value k-point, away from Γ, VASP relaxed ten defect structures with PBEsol, and then, with r²SCAN+rVV10, the best at each charge that the defect held. A relaxation stops, often at its first step in the second functional, once it is predicted to gain under 4 meV more in the first or 8 meV in the second, and that gain is counted. One that runs out of steps may have up to 50 meV left. The size correction (after Kumagai and Oba) uses a static permittivity of 4.7 to 5.5 by axis. Of three sites it is on the one that is lowest at a charge of +1, by 0.05 and 1.44 eV in PBEsol. Its other charges were started only there, and on another site its levels may differ. Of the four sites that H has, only three were calculated.", "Aligned by the mean electrostatic potential, HSE06's valence-band top lies 0.79 eV below r²SCAN+rVV10's, and its conduction-band bottom 0.56 eV above r²SCAN+rVV10's, whose gap is 4.96 eV with the supercell's settings. Unless it is said below, a deep level stays put while those edges move, so its depth changes by that edge's shift.", "At a charge of +1, its nearest C (at first 1.10 Å away) moves about 0.2 Å outwards, and one H and one O have formed a bond of 1.02 Å. At a charge of 0, with one unpaired electron and 55% of the atoms' spin on one C, its nearest C (at first 1.10 Å away) moves about 0.2 Å outwards. At a charge of −1, its nearest C (at first 1.10 Å away) moves about 0.15 Å outwards.", "By these energies the crystal can't form from H₂ and O₂ at 1000 K and 1 bar (−0.71 eV for H and −1.10 eV for O), so, of the growths that its competing phases allow, the one that needs the least of those gases is taken, whether or not it is the best. These energies put the crystal 133 meV per atom above its competing phases of other formulas, so it is taken as level with them, which narrows the chemical potentials' range or fixes them.", "At a charge of −1 the defect can capture a hole from the valence-band top, which frees 3.70 eV. The atoms then move, by 1.8 amu^½ Å in mass-weighted distance, and give 1.03 eV to phonons, so the emission peaks at 2.67 eV. Of that relaxation, 0.32 eV is the correction for the cell's size, mostly for the ions' polarisation beyond it. The motion and its forces are only those within the cell. By the forces that set off that motion, the phonons' mean energy is 147 meV, and so the Huang–Rhys factor is 7.0. That makes the band 0.92 eV wide at half its height in the cold, and 0.92 eV at 300 K. The two states' parabolas cross 1.7 eV up, which is the classical barrier to capture without light. Any error in HSE06's gap passes into these energies. Stiff modes rule the phonons' mean energy, so the Huang–Rhys factor is a lower bound. The hole is taken from its band's edge, though by this method it first traps itself in this crystal, by 0.78 eV, which would lower the zero-phonon line by as much. In our tests in GaN, this method's emission peaks were 0.15 to 0.9 eV too low.", "With the Fermi level less than 1.33 eV above the valence-band top, or less than 1.50 eV below the conduction-band bottom, its energy is below zero, so it would form until it had pushed the Fermi level back. No growth is in equilibrium with so unstable a crystal. Its own atoms' chemical potentials are on average 0.13 eV higher than those that are used, and one element's may be many times that, which would shift the formation energies, but not the levels.", "HSE06 often makes so wide a gap too narrow, by a few tenths of an eV or, in the widest, by over 2 eV, so levels may lie further from one edge or both than is given, and one just inside the true gap may be missed. The edges' error also passes into the formation energies of charged states, and of those with a shallow or localised carrier."], "on_the_method": {"known_error": "This sort of defect wasn't checked systematically, but donors' levels deeper than 0.1 eV were 0.4 eV from measured ones on average, and anion vacancies' 0.6 eV; formation energies were 0.5 eV off for Schottky and Frenkel pairs, nearly all in halides, and a like calculation of neutral oxygen vacancies was 0.8 eV off."}}, "run_times": {"this_property": ["Our DFT code, r²SCAN single point, 2 runs (60 atoms): 9 s (24 k-points) and 16 s (72 k-points) on 16 vCPUs (AMD EPYC).", "Our DFT code, r²SCAN single point with band energies, 4 runs (60 atoms): from 12 s (24 k-points, bands at 15 k-points) to 33 s (24 k-points, bands at 64 k-points) on 16 vCPUs, summing to 75 s.", "Our DFT code, HSE06 single point (60 atoms, 16 k-points): 1.9 min on 16 vCPUs (AMD EPYC).", "Our DFT code, r²SCAN DFPT Γ-point phonons, permittivity and Born charges with their ground state (60 atoms, 24 k-points, further k-points of its own for the field's response): 5.1 min on 16 vCPUs (Intel Xeon).", "pydefect, finite-size charge corrections, 10 runs: 2 to 4 s each on 4 vCPUs (AMD EPYC), summing to 28 s.", "Its runs, timed or not, include those on the perfect crystal, and any on an element, but not those behind its hull of competing phases."]}}